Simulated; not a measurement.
{"title": "Diffusion of La through Re, by vacancies", "series": ["Guests in Re, on the host's site", "La in elemental metals, on the host's site"], "method": "Plane-wave PAW DFT in our DFT code, in a neutral periodic cell of the ideal crystal, of fixed size, at 0 K, with no zero-point energy or spin–orbit coupling. The learned potential PET-OMat-S 1.0 proposed starting structures, and gives none of the values. r²SCAN relaxed them with quicker settings: a 2×2×2 k-mesh, a smearing of 0.2 eV, coarser grids, larger cores for a host's late metals, and plane waves that fade out around 390 eV. r²SCAN's energies are single points at those structures, on a 6×6×5 mesh (interpolated from a coarser one) with that cutoff at 450 eV and a search for lower electronic and magnetic states, and are extrapolated from a smearing of 0.1 eV to none. PBEsol, RPBE and optB86b-vdW gave single points on the coarse mesh, with spin only where r²SCAN has moments and with those structures stretched to each one's own lattice, and take r²SCAN's correction for the mesh.", "search": "The potential found 7 forms and tried 37 paths between them. r²SCAN then made 8 relaxations, screened the saddles that could matter by single points, and made 7 climbing-image elastic bands, from bent starts. No saddle's vibrations were calculated. The search allows one vacancy, within 5.0 Å of the guest, and at most one host atom on a wrong site, so it leaves out clusters of vacancies. This is diffusion through the perfect lattice, while in a real film grain boundaries are often much faster.", "definitions": "The migration barrier is the highest saddle of the lowest path found on which the guest can travel without end, over the defect's lowest form. The pair has to travel as a whole, so the vacancy must also get round the guest, or leave it and come back. A binding energy is positive where the two attract. The activation energies are the highest saddle over the lone guest on its site, with and without the cost of making the vacancy, and hold at low temperature while few guests are paired. But where a vacancy costs less than the binding energy, most guests on these sites are paired in equilibrium, so the one with equilibrium vacancies counts from the pair, and equals the migration barrier. Clusters aren't allowed for. A guest that prefers another sort of site has to pay that difference too. A removed host atom joins the host. A relaxation volume is by how much the defect would swell the crystal at a fixed shape (which the bulk modulus also assumes), and directions are on the conventional cell's three axes.", "known_errors": "Against measurements, the main method's activation energies were 7% off on average (0.23 eV, and at worst 32% too low, for Pt in Pt) for self-diffusion in 9 metals, and 6% off on average (0.22 eV, and at worst 17% too high, for Al in Zr) for 14 solutes in Ni, W, Ti and Zr. Differences between guests in one host were off by 0.28 eV, which is 74% of their mean size, and 10 of the 11 over 0.3 eV had the right sign. That misses our mark for the differences. The barrier wasn't checked apart from the other terms. In tests, a final mesh 1.6 times as dense moved 9 barriers by 0.01 eV on average (0.4% of their size, and 0.03 eV at most), and 21 vacancies' formation energies by 0.03 eV on average (1.4% of their size, and 0.13 eV at most). Cells of twice the size moved 14 barriers by 0.09 eV on average (3.0% of their size, and 0.39 eV at most), and 12 vacancies' formation energies by 0.07 eV on average (2.3% of their size, and 0.29 eV at most). VASP in our DFT code's place moved 7 barriers by 0.01 eV on average (0.3% of their size, and 0.02 eV at most), and 4 vacancies' formation energies by 0.01 eV on average (0.3% of their size, and 0.02 eV at most). The search can miss a lower path or form. Of 53 routes that a test searched again, twice as hard and with other potentials, 4 ended with a saddle or a resting form over 0.1 eV lower, and 2 with one that much higher, by up to 23% of the barrier. Binding energies are less sure in proportion. The denser mesh moved 7 of them by 0.03 eV on average (9% of their size, and 0.06 eV at most), and the larger cells moved 10 by 0.04 eV (10%, and 0.14 eV at most).", "doubts": ["Some of these results are doubtful; see the notes after them."], "host": {"name": "Re", "structure": "hexagonal close-packed", "space_group": "P6_3/mmc (194)", "r²SCAN lattice constants, Å": [2.759, 2.759, 4.46], "r²SCAN bulk modulus, GPa": 387, "supercell": "96 sites, at least 11.04 Å from their images"}, "values": {"migration barrier, eV": {"r²SCAN": 2.66, "PBEsol": 2.67, "RPBE": 2.49, "optB86b-vdW": 2.56}, "vacancy's formation energy, eV": {"r²SCAN": 3.25, "PBEsol": 3.49, "RPBE": 3.13, "optB86b-vdW": 3.33}, "activation energy with equilibrium vacancies, eV": {"r²SCAN": 3.86, "PBEsol": 4.22, "RPBE": 3.71, "optB86b-vdW": 4.01}, "binding energy of the lowest pair, eV": {"r²SCAN": 2.06, "PBEsol": 1.94, "RPBE": 1.9, "optB86b-vdW": 1.89}, "activation energy at a fixed concentration of vacancies, eV": {"r²SCAN": 0.61, "PBEsol": 0.72, "RPBE": 0.58, "optB86b-vdW": 0.67}, "r²SCAN binding energy of a pair 4.77 Å apart, partly with the quicker settings, eV": 0.25, "the path's highest hop that moves the guest": {"in which": "an atom of Re moves 2.57 Å and the guest moves 1.33 Å", "its top over the lowest pair, eV": {"r²SCAN": 2.66, "PBEsol": 2.67, "RPBE": 2.49, "optB86b-vdW": 2.56}}, "directions": "That barrier is for travel in all three dimensions.", "agreement": "r²SCAN, PBEsol, RPBE and optB86b-vdW put the migration barrier from 2.49 to 2.67 eV, a spread of 7% of r²SCAN's value."}, "rates": {"about": "Each is log₁₀ of a rate in s⁻¹, as ν exp(−E/kT) with that functional's energy. ν is 3 THz, the frequency in a sine-shaped well of the limiting hop's r²SCAN height, length and mass. That leaves out the entropy and the number of equivalent hops, which can add two or more decades, and an error of 0.1 eV is 0.75 decades at 400 °C.", "one pair's passages over the highest saddle": {"100 °C": {"r²SCAN": -23.5, "PBEsol": -23.5, "RPBE": -21.1, "optB86b-vdW": -22.1}, "400 °C": {"r²SCAN": -7.5, "PBEsol": -7.5, "RPBE": -6.1, "optB86b-vdW": -6.7}, "800 °C": {"r²SCAN": -0.0, "PBEsol": -0.0, "RPBE": 0.8, "optB86b-vdW": 0.4}}, "one guest atom's, with equilibrium vacancies": {"100 °C": {"r²SCAN": -39.7, "PBEsol": -44.5, "RPBE": -37.7, "optB86b-vdW": -41.7}, "400 °C": {"r²SCAN": -16.4, "PBEsol": -19.1, "RPBE": -15.3, "optB86b-vdW": -17.5}, "800 °C": {"r²SCAN": -5.7, "PBEsol": -7.3, "RPBE": -5.0, "optB86b-vdW": -6.4}}}, "the lowest form, in r²SCAN": {"form": "The guest lies off the sites, 1.37 Å from the nearest. Empty sites: Re (1.4 Å from the guest), Re (1.4 Å from the guest).", "guest's nearest atoms' distances, Å": {"Re": [2.62, 2.62, 2.62, 2.62, 3.12, 3.12, 3.13, 3.13]}, "guest's Bader charge, e": 0.84, "guest's Bader volume, Å³": 18.0, "guest's moment, μB": 0.0, "relaxation volume, Å³": 5.0, "atoms around the guest (x y z from it, Å)": "Re -0.76 2.16 1.26; Re -2.25 -0.43 1.26; Re 2.26 0.42 -1.26; Re 0.76 -2.17 -1.26; Re 0.71 2.83 -1.12; Re -2.09 -2.03 -1.12; Re 2.09 2.03 1.12; Re -0.71 -2.83 1.12; Re 0.69 -0.40 -3.37; Re -0.68 0.39 3.38"}, "the highest saddle, in r²SCAN": {"on a hop in which": "an atom of Re moves 2.57 Å and the guest moves 1.33 Å", "guest's nearest atoms' distances, Å": {"Re": [2.66, 2.75, 2.76, 2.84, 2.89, 2.91, 3.04, 3.06, 3.07, 3.22, 3.22, 3.23]}, "guest's Bader charge, e": 0.88, "guest's Bader volume, Å³": 17.1, "guest's moment, μB": 0.0, "relaxation volume, Å³": 7.8, "atoms around the guest (x y z from it, Å)": "Re -0.23 1.81 1.93; Re -1.81 -0.75 1.94; Re 1.27 -2.41 -0.42; Re 2.79 0.13 -0.52; Re 1.20 2.59 -0.45; Re -1.65 -2.35 -0.43; Re -1.61 2.54 -0.47; Re 1.18 -0.70 -2.74; Re -3.03 0.08 -0.48; Re -1.59 -0.69 -2.72; Re -0.21 1.70 -2.73; Re 2.51 -0.86 1.84"}, "path": {"about": "Energies here are r²SCAN's with the quicker settings, over form A, which is the lowest with the final ones. These hops can be repeated without end, and each round advances the guest by 2.23 Å along [0 0 1] on average.", "forms": {"A": {"energy, eV": 0.0, "form": "The guest lies off the sites, 1.37 Å from the nearest. Empty sites: Re (1.4 Å from the guest), Re (1.4 Å from the guest)."}, "B": {"energy, eV": 1.8, "form": "The guest is on a site of Re, 0.05 Å from its centre. Empty site: Re (4.7 Å from the guest)."}, "C": {"energy, eV": 0.11, "form": "The guest lies off the sites, 1.24 Å from the nearest. Empty sites: Re (1.2 Å from the guest), Re (1.5 Å from the guest)."}}, "hops": [{"from": "A", "to": "B", "in which": "an atom of Re moves 2.57 Å and the guest moves 1.33 Å", "top, eV": 2.73}, {"from": "B", "to": "C", "in which": "an atom of Re moves 2.55 Å and the guest moves 1.19 Å", "top, eV": 2.66}, {"from": "C", "to": "B", "in which": "an atom of Re moves 2.55 Å and the guest moves 1.19 Å", "top, eV": 2.66}, {"from": "B", "to": "A", "in which": "an atom of Re moves 2.57 Å and the guest moves 1.33 Å", "top, eV": 2.73}]}, "notes_on_the_results": {"doubts": ["In r²SCAN the guest and a vacancy on the Re sites still attract by 0.25 eV when 4.77 Å apart. If that comes from the cell's size, that site's solution, binding and activation energies are off by up to as much."]}, "run_times": ["r²SCAN relaxation of the perfect supercell, in our DFT code (96 atoms): 49 s on 16 vCPUs (AMD EPYC).", "r²SCAN single points at the full cutoff, on the fine mesh with a search for lower electronic states, and on the coarse mesh, in our DFT code, 2 runs (95 to 96 atoms): 520 to 532 s each on 16 vCPUs (AMD EPYC).", "single points in PBEsol, RPBE, optB86b-vdW, in our DFT code, 2 runs (95 to 96 atoms): 114 to 126 s each on 8 vCPUs (AMD EPYC).", "relaxations of a reference crystal or molecule in each functional, in our DFT code, 4 runs (2 to 4 atoms): 7 to 47 s each on 8 vCPUs (AMD EPYC).", "a search for forms and paths with the learned potential PET-OMat-S 1.0, which only proposes structures (95 atoms): 515 s on 8 vCPUs (AMD EPYC).", "a stretch of the search for the lowest path, which is many r²SCAN relaxations and elastic bands, in our DFT code (95 atoms): 120 s on one H100.", "r²SCAN single points at the full cutoff, on the fine mesh with a search for lower electronic states, and on the coarse mesh, in our DFT code, 4 runs (95 to 96 atoms): 36 to 41 s each on one H100.", "single points in PBEsol, RPBE, optB86b-vdW, in our DFT code, 2 runs (95 to 96 atoms): 10 to 21 s each on one H100.", "a search for single sites' forms with the learned potential PET-OMat-S 1.0, which only proposes structures, 2 runs (95 to 96 atoms): 93 to 129 s each on 4 vCPUs (AMD EPYC).", "r²SCAN relaxations of one site, in our DFT code, 2 runs (95 to 96 atoms): 41 to 68 s each on 8 vCPUs (AMD EPYC, AMD EPYC 9755)."]}